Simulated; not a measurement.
{"formula": "FeCo2CuN", "space_group": "P4/mmm", "property": "magnetic ground state among collinear orders", "method": {"name": "r²SCAN", "program": "dft", "known_error": "On metals of V to Ni other than oxides and halides in our tests, it told rightly whether a magnet has a net moment or is an antiferromagnet in 82 of 96, made strong magnets' net moments 14% too large on average, and gave moments to 13 of 22 that have no magnetic order. Its competing phases and elements may have used any of our builds. Put on one zero, their energies agreed within 0.13 meV per atom in nine of ten, but about one magnetic run in fifty ended in another state."}, "notes": ["The moments are spins alone, and a site's is that within a sphere whose radius is about 0.4 of its atom's shortest bond.", "Moments that are too large can reverse the polarisation's sign, as they do in iron.", "In our tests r²SCAN made most magnetic metals' net moments too large, a few by over half. A weak moment can be several times too large, and even a large one may not be real.", "r²SCAN puts the magnetic metals Cr, Fe and Co too low in energy beside many of their compounds, so this crystal's energy above the hull may be too high."], "caution": "Some of these results are doubtful; see the notes after them.", "values": {"magnetic_order": "ferromagnetic", "kind_of_order_is_decided_in_this_method": true, "net_moment_μB_per_formula_unit": 5.83, "magnetisation_T": 1.3, "site_moments_μB": {"Fe": 2.57, "Co": 1.49, "Cu": 0.05, "N": 0.09}, "spin_polarisation_at_fermi_level_percent": -60, "list_of_orders": [{"order": "parallel spins", "energy_meV_per_magnetic_atom": 0}, {"order": "spins opposed in none of the Co–Co pairs at 2.63 Å, half of the Co–Fe pairs at 2.66 Å, none of the bridged Co–Co pairs at 3.71 Å and all of the Fe–Fe pairs at 3.80 Å", "energy_meV_per_magnetic_atom": 75}, {"order": "spins opposed in 1/4 of the Co–Co pairs at 2.63 Å, 1/4 of the Co–Fe pairs at 2.66 Å, half of the bridged Co–Co pairs at 3.71 Å and half of the Fe–Fe pairs at 3.80 Å", "energy_meV_per_magnetic_atom": 83}, {"order": "spins opposed in half of the Co–Co pairs at 2.63 Å, half of the Co–Fe pairs at 2.66 Å, all of the bridged Co–Co pairs at 3.71 Å and all of the Fe–Fe pairs at 3.80 Å", "energy_meV_per_magnetic_atom": 143}, {"order": "Co opposed to Fe (spins opposed in none of the Co–Co pairs at 2.63 Å, all of the Co–Fe pairs at 2.66 Å, none of the bridged Co–Co pairs at 3.71 Å and none of the Fe–Fe pairs at 3.80 Å)", "energy_meV_per_magnetic_atom": 165}]}, "structure": {"cell": {"a": 3.715, "c": 3.795}, "sites": [["Fe", "1a", 0, 0, 0], ["Co", "2e", 0, 0.5, 0.5], ["Cu", "1c", 0.5, 0.5, 0], ["N", "1b", 0, 0, 0.5]], "relaxed_in": "r²SCAN", "starting_structure": "a calculated one from the Alexandria database"}, "ground_state": {"method": "r²SCAN", "program": "dft", "energy_above_hull_meV_per_atom": 108}, "notes_on_the_results": {"notes": ["By their coarse meshes of k-points, the list's energies can be several meV off.", "The polarisation is averaged over about 0.1 eV, and is negative since it favours the minority spin.", "The pairs that N bridges at over 140° are Co–N–Co at 3.71 Å (180°); and Fe–N–Fe at 3.80 Å (180°).", "This is the lowest state found from 11 collinear starts. The list's distances and energies, per Fe or Co atom, are from rougher runs with fewer k-points, on the structure relaxed from parallel spins. With the two compared states relaxed and with the full k-points, the best other state (spins opposed in half of the Co–Co pairs at 2.63 Å, 1/4 of Co–Fe at 2.66 Å, half of bridged Co–Co at 3.71 Å and none of Fe–Fe at 3.80 Å) lies 65 meV per Fe or Co atom higher. The list leaves out further states, from +89 up."]}}